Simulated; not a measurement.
{"formula": "HoCoSi2", "space_group": "Cmcm", "property": "orbital make-up of the electronic states", "method": {"name": "r²SCAN, with Löwdin's projections of the states", "program": "our DFT code", "known_error": "In our tests on 61 crystals, our DFT code and VASP agreed within 0.05 eV on a centre and 1 point on a share nine times in ten, but another choice of orbitals often changes a share by 10 to 60% of itself, and typically moves a centre by 0.1 eV, or by 0.3 for an early metal's d and 0.7 for a metal's p."}, "notes": ["Our DFT code projects the states on free atoms' orbitals, made orthogonal by Löwdin's method, and our own script averages over energy, so counts and shares are approximate.", "A shell's centre is the mean energy of the middle 80% of its filled states, over all its element's atoms, and its marks are the means around their 10% and 90% points. Its count includes its share of the bonds, so a formally empty shell has one too.", "Energies are from the Fermi level, and states are counted down to −12 eV, or −17 for Ho 5d and Si 3p. A shell may have gaps between its marks, so its centre is a mean and needn't be a level. Weight in a distant band can pull a mark far out, and the centre too.", "Densities of states are of both spins, and are converged to about 5%, except beside narrow peaks and in dips. Those at the Fermi level are averaged over about 0.1 eV, so beside a steep edge they take in its tail.", "The rest of the states lies in shells that aren't named, such as most elements' outer s, or in no orbital, as between the atoms. Most metals' empty p shells aren't projected on, so their neighbours' counts and shares take in part of that weight.", "The d shell of Ho is wide enough to take in part of the neighbours' states, so its weight in the filled states and at the Fermi level can be too high.", "The remaining notes are on the crystal's structure and ground state.", "Ho is calculated as trivalent, with its 4f electrons held in the core, so their moment and levels are left out. Its PAW file is pslibrary's, regenerated with an added f projector that was set by agreement with VASP."], "values": {"filled_shells": {"Ho 5d": {"electrons_per_atom": 2.3, "centre_eV": -2.98, "lower_mark_eV": -8.3, "upper_mark_eV": -0.4}, "Co 3d": {"electrons_per_atom": 8.1, "centre_eV": -1.77, "lower_mark_eV": -3.7, "upper_mark_eV": -0.6}, "Si 3p": {"electrons_per_atom": 2.9, "centre_eV": -3.68, "lower_mark_eV": -7.6, "upper_mark_eV": -1.0}}, "states_at_the_fermi_level_per_eV_per_atom": 0.44, "mean_states_per_eV_per_atom_in_ranges_from_the_fermi_level": {"−1.5 to 0 eV": 0.97, "−0.3 to 0 eV": 0.52, "0 to 0.3 eV": 0.4, "0 to 1.5 eV": 0.31}, "shares_at_the_fermi_level_percent": {"Co 3d": 39, "Ho 5d": 27, "Si 3p": 23, "the rest": 11}, "states_at_the_fermi_level_per_eV_per_atom_of_its_element": {"Ho 5d": 0.47, "Co 3d": 0.67, "Si 3p": 0.2}}, "structure": {"cell": {"a": 3.986, "b": 16.16, "c": 3.938}, "sites": [["Ho", "4c", 0, 0.1087, 0.25], ["Co", "4c", 0, 0.3213, 0.25], ["Si", "4c", 0, 0.4573, 0.25], ["Si", "4c", 0, 0.7502, 0.25]], "relaxed_in": "r²SCAN", "starting_structure": "a measured one from the Crystallography Open Database"}, "ground_state": {"method": "r²SCAN", "program": "our DFT code", "energy_above_hull_meV_per_atom": 0, "magnetic_order_without_4f_moments": "none"}, "notes_on_the_results": {"notes": ["Within 1.5 eV of the Fermi level the density of states, per eV and atom and averaged over about 0.1 eV, is highest (1.78) at −1.35 eV. It stays above half of that from −1.88 to −1.02 eV, which reaches beyond those 1.5 eV. Within 1.5 eV of the Fermi level it is lowest (0.20) at +1.20 eV."]}, "run_times": {"this_property": ["Our DFT code, r²SCAN single point with density of states (8 atoms, 9×9×9 k-mesh, 17×17×17 k-mesh for the density of states): 28 s on 16 vCPUs (AMD EPYC)."]}}